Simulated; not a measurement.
{"formula": "HgBeS2", "space_group": "Pna2_1", "property": "point defect", "of": {"defect": "interstitial S"}, "method": {"name": "r²SCAN supercell at one k-point, searched from several starting structures in PBEsol, corrected for its size, and set against HSE06's band edges", "program": "VASP 6.6.1, with our DFT code for the band edges and the permittivity, and pydefect 0.10.1 for the correction"}, "notes": ["Charges from +2 to −2 were calculated, in a supercell of 64 atoms whose images lie 11.8 Å apart. There, at one mean-value k-point, away from Γ, VASP relaxed 16 defect structures with PBEsol, and then, with r²SCAN, the best at each charge that the defect held. A relaxation stops, often at its first step in the second functional, once it is predicted to gain under 4 meV more in the first or 8 meV in the second, and that gain is counted. One that runs out of steps may have up to 50 meV left. The size correction (after Kumagai and Oba) uses a static permittivity of 12.7 to 13.5 by axis.", "The remaining notes are on the crystal's structure and ground state.", "The gap in r²SCAN is typically 20 to 30% too narrow, by our tests."], "caution": "Some of these results are doubtful; see the notes after them.", "structure": {"cell": {"a": 6.446, "b": 7.65, "c": 6.249}, "sites": [["Hg", "4a", 0.0867, 0.1249, 0], ["Be", "4a", 0.0701, 0.6254, 0.0065], ["S", "4a", 0.0507, 0.5936, 0.6683], ["S", "4a", 0.1122, 0.1553, 0.5956]], "relaxed_in": "r²SCAN", "starting_structure": "a calculated one from the Alexandria database"}, "values": {"host_band_gap_eV": 2.58, "stable_charges": [2, 1, 0], "transition_levels": [{"charges": "+2/+1", "above_valence_band_eV": 0.78, "below_conduction_band_eV": 1.8}, {"charges": "+1/0", "above_valence_band_eV": 0.8, "below_conduction_band_eV": 1.78}], "formation_energy_with_fermi_level_at_valence_band_top_eV": {"+2": 0.53, "+1": 1.3, "0": 2.1, "-2": 7.3}, "formation_energy_with_fermi_level_in_mid_gap_eV": 2.1, "growth_for_these_energies": {"favours_the_defect": "most", "chemical_potentials_from_elements_at_0_K_eV": {"S": 0.0}, "in_equilibrium_with": ["the phases into which the crystal would decompose, in its place", "elemental S"]}, "opposite_growth": {"chemical_potentials_from_elements_at_0_K_eV": {"S": -0.48}, "in_equilibrium_with": ["the phases into which the crystal would decompose, in its place", "elemental Hg", "solid HgS from the Materials Project"], "adds_to_formation_energy_eV": 0.48}, "unpaired_electrons": {"+2": 0, "+1": 1, "0": 0}, "capture_of_a_carrier": {"charge_before": 1, "captures": "electron", "zero_phonon_line_eV": 1.78, "relaxation_energy_eV": 0.45, "mean_phonon_energy_meV": 40, "huang_rhys_factor": null, "classical_barrier_to_nonradiative_capture_eV": 1.0, "emission_peak_if_radiative_eV": 1.33, "emission_width_at_300_K_eV": 0.39}}, "ground_state": {"method": "r²SCAN", "program": "our DFT code", "energy_above_hull_meV_per_atom": 44, "magnetic_order": "none"}, "notes_on_the_results": {"notes": ["Aligned by the mean electrostatic potential, HSE06's valence-band top lies 0.40 eV below r²SCAN's, and its conduction-band bottom 0.19 eV above r²SCAN's, whose gap is 1.99 eV with the supercell's settings. These values leave out spin–orbit coupling, which hardly changes the ground state's gap. Unless it is said below, a deep level stays put while those edges move, so its depth changes by that edge's shift.", "No negative state was found to be stable in the gap (though the crossing (0/−2) lies only 0.02 eV inside the conduction band).", "At a charge of 0, it has 1 S at 2.02 Å, and one S atom has moved 0.8 Å away from it. At a charge of +1, with one unpaired electron and 73% of the atoms' spin on three S, it has 1 S at 1.97 Å. At a charge of +2, it has 2 S at 2.07 to 2.18 Å, and one Hg atom has moved 1.0 Å away from it.", "At a charge of −2 it or the atoms near it can rearrange, but the best such structure that was found misses being stable by 0.05 eV where it comes nearest: it has 1 Be at 2.09 Å and 2 Hg at 2.34 to 2.45 Å, and one S atom has moved 1.1 Å away from it.", "These energies put the crystal 44 meV per atom above its competing phases of other formulas, so it is taken as level with them, which narrows the chemical potentials' range or fixes them.", "At a charge of +1 the defect can capture an electron from the conduction-band bottom, which frees 1.78 eV. The atoms then move, by 4.9 amu^½ Å in mass-weighted distance, and give 0.45 eV to phonons, so the emission peaks at 1.33 eV. Of that relaxation, 0.13 eV is the correction for the cell's size, mostly for the ions' polarisation beyond it. The motion and its forces are only those within the cell. By the forces that set off that motion, the phonons' mean energy is 40 meV, and so the Huang–Rhys factor is 11. That makes the band 0.31 eV wide at half its height in the cold, and 0.39 eV at 300 K. The two states' parabolas cross 1.00 eV up, which is the classical barrier to capture without light. Any error in HSE06's gap passes into these energies. Stiff modes rule the phonons' mean energy, and far softer ones the atoms' motion, so that Huang–Rhys factor can't be trusted. In our tests in GaN, this method's emission peaks were 0.15 to 0.9 eV too low.", "These further numbers aren't settled. At a charge of −1 the search for a trapped hole found one that is bound by 1.91 eV, but only 23% of it lies on its leading atom.", "The charge +1 is stable by only 0.01 eV, which is within this method's error, so it may not be stable at all. Each charge's spin was chosen at a k-point that splits degenerate levels, and in PBEsol unless another came close there, so a higher one may be the true one. Only its likeliest places were calculated, so a lower one may have been missed. Only the nearest neighbours are listed, so longer bonds may be left out. HSE06 often makes so wide a gap too narrow, by a few tenths of an eV or, in the widest, by over 2 eV, so levels may lie further from one edge or both than is given, and one just inside the true gap may be missed. The edges' error also passes into the formation energies of charged states, and of those with a shallow or localised carrier."], "on_the_method": {"known_error": "This sort of defect wasn't checked systematically, but donors' levels deeper than 0.1 eV were 0.4 eV from measured ones on average, and anion vacancies' 0.6 eV; formation energies were 0.5 eV off for Schottky and Frenkel pairs, nearly all in halides, and a like calculation of neutral oxygen vacancies was 0.8 eV off."}}, "run_times": {"this_property": ["Our DFT code, r²SCAN single point (16 atoms, 36 k-points): 13 s on 4 vCPUs (AMD EPYC).", "Our DFT code, HSE06 single point (16 atoms, 36 k-points): 59 s on 16 vCPUs (AMD EPYC).", "Our DFT code, r²SCAN single point with band energies (16 atoms, 64 k-points, bands at 4 k-points): 16 s on 4 vCPUs (AMD EPYC).", "Our DFT code, r²SCAN DFPT Γ-point phonons, permittivity and Born charges with their ground state (16 atoms, 54 k-points, further k-points of its own for the field's response): 54 s on 16 vCPUs (AMD EPYC).", "pydefect, finite-size charge corrections, 25 runs: 1 to 3 s each on 4 vCPUs, summing to 52 s.", "Its runs, timed or not, include those on the perfect crystal, and any on an element, but not those behind its hull of competing phases."]}}